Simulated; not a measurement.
{"material": "amorphous SiO₂/largely crystalline HfO₂ with an oxide layer of Eu, at 3.6×10¹⁴ cations/cm²", "family": "thinner and thicker dipole layers between amorphous silica and largely crystalline hafnia", "design": {"dopant": "Eu", "codopant": null, "share": 50, "cations": 4}, "added_cations_1e14_per_cm2": {"Eu": 3.63}, "method": "Learned potentials made this structure. NEP89 quenched the two films, and PET-MAD relaxed them, and then, with every mass set to 25 u, melted the middle of the stack at 5000 K, held it at 3200 K for 4.5 ps, cooled it to 1400 K in 9 ps and then to 100 K, and relaxed it. r²SCAN in VASP at 420 eV (PAW, Γ point, dipole correction) then relaxed it for up to 12 steps, towards 0.12 eV/Å. Atoms tagged 0 stayed where the potentials put them, and those tagged 2 moved as one body. A threshold shift is the vacuum step of a blank, which is the same stack with a layer of HfO₂, less this stack's. The learned potential is poor for open 4f shells, so it melted Y in place of Eu, and only the DFT relaxation tells the two apart. There Eu is trivalent, with its 4f electrons held in the core, so their levels are left out of the gap. Our DFT code has no PAW file of Eu, Gd or Yb with 4f in the core, so VASP calculated these cells. The undoped ones are our DFT code's. The blank's layer has as many cations as this one. What HSE06 adds to the blank is taken from a blank with eight. No cell was tested for whether bonds still join the silica to the hafnia.", "check_against_measurements": "At this dose the method failed its check. With La, Al and Y, mean shifts from the blank were 0.165 V off, where predicting no shift gives 0.166, though the three came out in the measured order. From the stack with no layer, which wasn't the check's zero, they were 0.05 V off. The measured values were interpolated or scaled from other doses, and the other elements and quantities are unchecked at this one. No measured shift was compared for Eu.", "limits": "There is no silicon channel, gate metal or fixed charge, and the layer was put at the interface by hand. The potentials have no explicit long-range electrostatics. PET-MAD's energies favour large dipoles more than r²SCAN's do, so it probably exaggerates differences between layers. The slab's free faces can set its gap. The melt's height is fixed by an assumed volume for each oxide, which the added thickness mostly repeats.", "note": "This is one small glass. Its step scatters from glass to glass by 0.6 to 1.2 V, depending on the layer, so only the mean of many is a prediction. A state's shares are of its weight inside VASP's PAW spheres, and another division would give other shares.", "zero_of_the_shifts": "The blank only adds HfO₂ to HfO₂, which should shift nothing, yet its vacuum step lies 0.21 ± 0.05 V from that of the stack with no layer, for an unknown cause. So the zero of these shifts is unsure by about that much, and those from the blank were mostly more negative than the measured ones.", "threshold_shift_of_all_cells_V": {"mean": -0.26, "standard_error": 0.078, "cells": 127, "mean_from_the_stack_with_no_layer": -0.049}, "r2SCAN": {"vacuum_step_hafnia_less_silica_eV": -1.589, "slab_gap_eV": 4.134, "highest_filled_state_shares": {"Si": 0.0, "O": 0.91, "Hf": 0.01, "Eu": 0.08}, "lowest_empty_state_shares": {"Si": 0.0, "O": 0.13, "Hf": 0.87, "Eu": 0.01}, "threshold_shift_V": 0.522, "largest_force_left_eV_per_angstrom": 0.088, "dopants": {"Eu": {"effective_coordination_number": 4.95, "oxygen_bond_angstrom": 2.259, "share_of_its_oxygens_on_Si": 0.47, "share_of_its_oxygens_on_Hf": 0.79}}, "Si_O_Si_bridges": 40, "oxygens_on_one_Si": 16, "O_O_bonds": 0}, "structure_from_the_learned_potentials": {"cell_angstrom": [10.5, 10.5, 28.0], "elements": "Si Si Si O O Si O Si O O O O O Si O Si O Si O O O Si O O Si O O O O O Si Si Si O Si Si O Si O O O O Si O Si O O O O O Si Si O O O Si Si O O O Si O O Si O O O O O O O O Hf O O O Hf O O O O O O O O O O O Hf Hf O O O O Hf O Hf Hf Hf Hf Hf O O O O Hf O Hf O Hf Hf O O O O Hf O O Hf O Hf Hf Hf O O Hf Hf O Hf Hf O O O O Hf O O O O O O O O O O Eu O O O O O Eu Eu Eu", "tags": "1000001001111010101000100000111111001100000110100011111111101111011010001222122122122221111112211121212112121222112111222112211122122121112212211111111111", "positions_angstrom": [[4.388, 5.388, 11.61], [4.351, 6.326, 8.82], [2.448, 8.462, 7.971], [2.838, 4.144, 6.131], [7.627, 9.33, 5.273], [5.653, 1.527, 7.72], [5.319, 0.541, 8.929], [7.677, 0.293, 5.967], [6.146, 0.677, 6.401], [3.467, 4.449, 15.139], [5.157, 2.852, 17.281], [3.888, 6.286, 10.346], [2.524, 2.768, 16.742], [7.079, 5.138, 6.073], [10.074, 3.189, 13.049], [1.261, 4.443, 6.38], [0.998, 5.925, 9.998], [0.442, 7.311, 6.321], [4.231, 9.448, 10.763], [1.574, 8.473, 6.587], [0.241, 3.421, 5.579], [9.214, 2.897, 5.896], [9.098, 5.359, 11.975], [8.537, 1.519, 5.237], [8.112, 7.9, 5.903], [5.745, 7.101, 8.661], [7.882, 7.853, 7.524], [10.353, 6.924, 7.772], [10.135, 3.709, 10.272], [9.62, 0.753, 12.318], [0.354, 7.239, 9.33], [8.395, 1.169, 11.256], [8.726, 6.774, 11.262], [9.819, 7.691, 10.496], [7.291, 6.694, 8.513], [4.309, 4.074, 6.809], [7.684, 3.523, 16.689], [10.111, 1.568, 13.623], [3.362, 9.729, 8.319], [4.557, 2.524, 7.121], [8.149, 4.062, 5.512], [8.451, 0.153, 7.385], [8.473, 1.536, 8.254], [7.14, 0.25, 11.522], [3.959, 0.009, 9.634], [7.405, 5.312, 7.665], [1.41, 8.431, 9.215], [3.285, 7.091, 7.885], [7.002, 2.208, 8.323], [9.685, 7.836, 5.469], [7.297, 5.044, 16.212], [9.34, 3.785, 11.672], [7.771, 6.43, 9.991], [3.267, 5.571, 12.79], [8.084, 2.775, 11.539], [0.831, 6.571, 15.576], [3.275, 2.774, 11.066], [8.975, 1.106, 9.733], [8.651, 5.945, 16.638], [4.376, 4.826, 8.244], [3.438, 5.926, 14.371], [7.924, 7.664, 12.301], [4.539, 3.826, 11.135], [0.956, 4.371, 9.599], [0.984, 4.418, 8.0], [2.173, 3.61, 10.248], [2.928, 2.523, 12.611], [9.368, 2.627, 7.494], [7.688, 10.192, 16.622], [7.318, 6.586, 5.339], [1.026, 5.926, 5.743], [5.529, 4.662, 5.884], [0.92, 9.83, 18.686], [3.781, 6.374, 20.941], [6.268, 1.127, 22.7], [3.781, 9.873, 20.943], [6.628, 3.135, 18.613], [6.31, 6.374, 20.743], [1.063, 6.37, 20.764], [5.675, 8.765, 13.295], [6.267, 4.625, 22.697], [3.468, 1.12, 22.761], [5.08, 4.57, 19.146], [8.708, 8.121, 22.763], [1.022, 4.62, 22.72], [6.268, 8.13, 22.693], [9.037, 2.867, 20.949], [7.554, 5.042, 18.888], [6.401, 9.928, 18.519], [2.794, 2.429, 14.56], [5.256, 8.27, 19.18], [2.356, 8.53, 18.541], [0.777, 6.376, 17.251], [6.31, 9.88, 20.739], [2.32, 6.371, 22.344], [5.167, 0.961, 19.121], [2.058, 6.599, 18.767], [9.228, 6.142, 18.597], [10.155, 1.118, 21.244], [9.118, 1.154, 17.159], [7.561, 9.872, 22.328], [3.834, 6.376, 17.868], [1.064, 9.872, 20.763], [5.788, 6.035, 12.054], [4.838, 6.609, 14.653], [2.319, 2.869, 22.343], [10.2, 1.167, 19.058], [10.152, 4.618, 21.246], [5.177, 9.802, 16.962], [7.56, 6.371, 22.33], [2.319, 9.871, 22.344], [9.037, 9.869, 20.947], [10.173, 9.917, 17.066], [10.287, 4.591, 19.16], [6.312, 2.87, 20.741], [1.14, 2.818, 18.481], [10.318, 2.795, 16.977], [9.062, 1.579, 14.889], [7.56, 2.868, 22.33], [3.468, 8.121, 22.76], [4.899, 4.623, 21.224], [6.541, 6.888, 13.738], [5.885, 6.471, 18.618], [1.065, 2.865, 20.761], [3.783, 2.872, 20.945], [8.744, 8.385, 16.439], [3.859, 4.384, 17.245], [2.378, 4.449, 18.658], [4.898, 8.125, 21.222], [4.9, 1.123, 21.224], [2.111, 0.956, 18.544], [1.024, 8.122, 22.721], [8.706, 4.618, 22.761], [10.243, 7.939, 19.138], [10.153, 8.121, 21.246], [0.555, 5.143, 14.926], [7.332, 8.135, 15.158], [7.455, 5.126, 14.603], [1.024, 1.122, 22.721], [8.71, 1.117, 22.762], [7.641, 7.797, 18.154], [9.038, 6.37, 20.951], [3.467, 4.622, 22.759], [5.893, 5.519, 16.785], [10.268, 7.745, 15.306], [6.177, 8.891, 11.264], [2.334, 6.916, 15.045], [1.062, 1.446, 14.303], [4.145, 1.105, 15.034], [7.617, 1.357, 18.499], [3.327, 1.388, 10.224], [5.984, 10.025, 14.969], [3.886, 1.02, 17.328], [9.48, 3.871, 15.19]]}, "structure_after_r2SCAN": {"cell_angstrom": [10.5, 10.5, 28.0], "elements": "Si Si Si O O Si O Si O O O O O Si O Si O Si O O O Si O O Si O O O O O Si Si Si O Si Si O Si O O O O Si O Si O O O O O Si Si O O O Si Si O O O Si O O Si O O O O O O O O Hf O O O Hf O O O O O O O O O O O Hf Hf O O O O Hf O Hf Hf Hf Hf Hf O O O O Hf O Hf O Hf Hf O O O O Hf O O Hf O Hf Hf Hf O O Hf Hf O Hf Hf O O O O Hf O O O O O O O O O O Eu O O O O O Eu Eu Eu", "tags": "1000001001111010101000100000111111001100000110100011111111101111011010001222122122122221111112211121212112121222112111222112211122122121112212211111111111", "positions_angstrom": [[4.43, 5.406, 11.632], [4.351, 6.326, 8.82], [2.448, 8.462, 7.971], [2.838, 4.144, 6.131], [7.627, 9.33, 5.273], [5.653, 1.527, 7.72], [5.32, 0.534, 8.928], [7.677, 0.293, 5.967], [6.146, 0.677, 6.401], [3.471, 4.447, 15.167], [5.113, 2.807, 17.348], [3.92, 6.287, 10.357], [2.481, 2.768, 16.75], [7.079, 5.138, 6.073], [10.091, 3.122, 13.041], [1.261, 4.443, 6.38], [0.994, 5.903, 10.001], [0.442, 7.311, 6.321], [4.21, 9.43, 10.756], [1.574, 8.473, 6.587], [0.241, 3.421, 5.579], [9.214, 2.897, 5.896], [9.114, 5.286, 11.917], [8.537, 1.519, 5.237], [8.112, 7.9, 5.903], [5.745, 7.101, 8.661], [7.882, 7.853, 7.524], [10.353, 6.924, 7.772], [10.218, 3.618, 10.284], [9.653, 0.688, 12.312], [0.361, 7.224, 9.334], [8.423, 1.097, 11.251], [8.751, 6.738, 11.281], [9.827, 7.665, 10.501], [7.291, 6.694, 8.513], [4.309, 4.074, 6.809], [7.637, 3.487, 16.734], [10.131, 1.495, 13.627], [3.362, 9.729, 8.319], [4.557, 2.524, 7.121], [8.149, 4.062, 5.512], [8.451, 0.153, 7.385], [8.473, 1.536, 8.254], [7.18, 0.161, 11.516], [3.96, 0.01, 9.639], [7.405, 5.312, 7.665], [1.419, 8.413, 9.22], [3.285, 7.091, 7.885], [7.002, 2.208, 8.323], [9.685, 7.836, 5.469], [7.284, 5.016, 16.253], [9.376, 3.711, 11.654], [7.744, 6.499, 10.014], [3.307, 5.593, 12.81], [8.113, 2.705, 11.534], [0.858, 6.573, 15.594], [3.32, 2.792, 11.089], [8.984, 1.073, 9.72], [8.644, 5.912, 16.694], [4.376, 4.826, 8.244], [3.47, 5.927, 14.398], [7.999, 7.592, 12.382], [4.595, 3.837, 11.183], [0.998, 4.348, 9.598], [0.984, 4.418, 8.0], [2.262, 3.64, 10.222], [2.942, 2.564, 12.635], [9.368, 2.627, 7.494], [7.712, 10.146, 16.713], [7.318, 6.586, 5.339], [1.026, 5.926, 5.743], [5.529, 4.662, 5.884], [0.892, 9.791, 18.728], [3.764, 6.339, 20.966], [6.252, 1.093, 22.725], [3.764, 9.839, 20.967], [6.605, 3.117, 18.641], [6.294, 6.34, 20.768], [1.047, 6.335, 20.789], [5.717, 8.728, 13.295], [6.251, 4.591, 22.722], [3.452, 1.086, 22.785], [5.064, 4.544, 19.181], [8.691, 8.087, 22.788], [1.006, 4.586, 22.745], [6.251, 8.096, 22.718], [9.021, 2.832, 20.973], [7.534, 5.006, 18.935], [6.38, 9.876, 18.541], [2.796, 2.444, 14.577], [5.234, 8.239, 19.214], [2.318, 8.494, 18.583], [0.824, 6.346, 17.263], [6.293, 9.846, 20.764], [2.303, 6.336, 22.368], [5.131, 0.874, 19.153], [2.059, 6.553, 18.796], [9.184, 6.11, 18.653], [10.139, 1.084, 21.268], [9.103, 1.114, 17.239], [7.544, 9.838, 22.353], [3.816, 6.332, 17.901], [1.048, 9.838, 20.787], [5.824, 6.076, 12.072], [4.886, 6.58, 14.686], [2.303, 2.835, 22.368], [10.144, 1.119, 19.104], [10.136, 4.584, 21.271], [5.221, 9.744, 16.951], [7.544, 6.337, 22.355], [2.303, 9.837, 22.369], [9.02, 9.835, 20.971], [10.176, 9.892, 17.111], [10.277, 4.58, 19.191], [6.296, 2.836, 20.765], [1.111, 2.814, 18.512], [10.275, 2.76, 17.036], [9.074, 1.483, 14.891], [7.544, 2.834, 22.354], [3.451, 8.086, 22.784], [4.882, 4.589, 21.249], [6.579, 6.898, 13.782], [5.856, 6.444, 18.65], [1.048, 2.831, 20.786], [3.767, 2.838, 20.969], [8.755, 8.357, 16.497], [3.844, 4.342, 17.281], [2.367, 4.406, 18.703], [4.881, 8.09, 21.247], [4.884, 1.089, 21.248], [2.034, 0.953, 18.601], [1.007, 8.088, 22.745], [8.69, 4.584, 22.786], [10.193, 7.92, 19.166], [10.137, 8.087, 21.27], [0.574, 5.158, 14.904], [7.379, 8.127, 15.186], [7.448, 5.117, 14.644], [1.008, 1.088, 22.745], [8.694, 1.083, 22.787], [7.605, 7.751, 18.19], [9.021, 6.336, 20.976], [3.45, 4.588, 22.783], [5.879, 5.471, 16.84], [10.282, 7.747, 15.371], [6.179, 8.768, 11.2], [2.36, 6.924, 15.056], [1.088, 1.434, 14.308], [4.154, 1.14, 15.017], [7.568, 1.345, 18.53], [3.37, 1.398, 10.262], [6.053, 10.098, 14.929], [3.822, 0.921, 17.337], [9.484, 3.838, 15.189]]}, "run_times": ["melt and quench of 2 cells with the learned potential PET-MAD, 64 runs (154 atoms): 1,886 to 5,614 s each on 4 vCPUs (AMD EPYC, Intel Xeon).", "r²SCAN relaxation in VASP, 127 runs (154 atoms): 874 to 3,984 s each on 16 vCPUs (AMD EPYC, Intel Xeon).", "HSE06 single point in VASP, 4 runs (154 atoms): 1,485 to 1,872 s each on 16 vCPUs (AMD EPYC, Intel Xeon)."]}